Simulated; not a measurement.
{"formula": "KFeAuI5", "space_group": "C2/c", "property": "orbital make-up of the electronic states", "method": {"name": "r²SCAN+U+rVV10 (U = 2.5 eV on Fe), with Löwdin's projections of the states", "program": "our DFT code", "known_error": "In our tests on eleven compounds of Cr to Ni, VASP's U, which acts on other orbitals than our DFT code's, gave the d states 1 to 9 points more of the valence edge, in one made the lowest empty state another band's, and moved the d states' centre up by up to 0.4 eV and the anion's p down by up to 0.6 in the five where those were compared, while another choice of orbitals often changes a share by 10 to 60% of itself."}, "notes": ["Our DFT code projects the states on free atoms' orbitals, made orthogonal by Löwdin's method, and our own script averages over energy, so counts and shares are approximate.", "A shell's centre is the mean energy of the middle 80% of its filled states, over all its element's atoms, and its marks are the means around their 10% and 90% points. Its count includes its share of the bonds, so a formally empty shell has one too.", "Energies are from the valence-band top, and states are counted down to −12 eV, or −17 for K 3p and I 5p. A shell may have gaps between its marks, so its centre is a mean and needn't be a level. Weight in a distant band can pull a mark far out, and the centre too.", "The U lowers the filled states of the shell that it acts on and raises the empty ones, so these figures depend on its size.", "The shares of the highest filled and the lowest empty state are means over any states that are degenerate with them. Those within 0.3 eV can differ, since a flatter band nearby can outweigh that state.", "The rest of the states lies in shells that aren't named, such as most elements' outer s, or in no orbital, as between the atoms. Most metals' empty p shells aren't projected on, so their neighbours' counts and shares take in part of that weight.", "These states are calculated without spin–orbit coupling, which would split Au 5d and I 5p.", "The remaining notes are on the crystal's structure and ground state.", "In our tests on five chlorides and bromides, the gap in r²SCAN with a U was up to 1.5 eV too narrow.", "r²SCAN+U+rVV10 can choose the wrong magnetic order, or give one to a crystal that really has none."], "values": {"filled_shells": {"K 3p": {"electrons_per_atom": 6.0, "centre_eV": -13.19, "lower_mark_eV": -13.2, "upper_mark_eV": -13.1}, "Fe 3d": {"electrons_per_atom": 6.1, "centre_eV": -5.44, "lower_mark_eV": -6.2, "upper_mark_eV": -1.4}, "Au 5d": {"electrons_per_atom": 9.7, "centre_eV": -2.28, "lower_mark_eV": -3.9, "upper_mark_eV": -0.9}, "I 5p": {"electrons_per_atom": 5.4, "centre_eV": -1.67, "lower_mark_eV": -3.6, "upper_mark_eV": -0.5}}, "shares_within_0.3_eV_of_the_valence_band_top_percent": {"I 5p": 71, "Au 5d": 17, "Fe 3d": 4, "the rest": 8}, "shares_within_0.3_eV_of_the_conduction_band_bottom_percent": {"Fe 3d": 59, "I 5p": 35, "Au 5d": 2, "the rest": 3}, "shares_of_the_highest_filled_state_percent": {"I 5p": 66, "Au 5d": 18, "Fe 3d": 4, "the rest": 12}, "shares_of_the_lowest_empty_state_percent": {"Fe 3d": 60, "I 5p": 35, "Au 5d": 2, "the rest": 4}}, "structure": {"cell": {"a": 10.677, "b": 19.016, "c": 7.774, "beta": 125.81}, "sites": [["K", "4e", 0, 0.4142, 0.25], ["Fe", "4e", 0, 0.6609, 0.25], ["Au", "4a", 0, 0, 0], ["I", "4e", 0, 0.0913, 0.25], ["I", "8f", 0.1147, 0.2674, 0.5988], ["I", "8f", 0.2101, 0.4242, 0.0347]], "relaxed_in": "r²SCAN+U+rVV10 (U = 2.5 eV on Fe)", "starting_structure": "a calculated one from the Alexandria database"}, "ground_state": {"method": "r²SCAN+U+rVV10", "program": "our DFT code", "energy_above_hull_meV_per_atom": 88, "magnetic_order": "antiferromagnetic"}, "notes_on_the_results": {"notes": ["The highest energy at which K 3p holds most of the states is −13.15 eV, and the next band begins 0.20 eV above that."]}, "run_times": {"this_property": ["Our DFT code, r²SCAN+U+rVV10 single point with density of states (16 atoms, 4×4×4 k-mesh, 8×8×8 k-mesh for the density of states, spin-polarised): 15 min on 16 vCPUs (Intel Xeon)."]}}